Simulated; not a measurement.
{"formula": "LaAgSb2", "space_group": "P4/nmm", "property": "surface energy and work function", "of": {"face": "(1 0 2)", "termination": "LaAgSb, with Sb at 0.54 Å beneath it as cut"}, "method": {"name": "r²SCAN+rVV10 on a slab", "program": "dft", "known_error": "In our r²SCAN tests, work functions were 0.2 eV too low on average and up to 0.7 (37 faces of 16 crystals), and five elements' mean surface energies within 21% of measurement; compounds' are untested."}, "notes": ["The surface stress is rough: in our test on one face of a metal, it went from 0.8 to 1.9 N/m with the mesh and the thickness.", "The slab is bare and stoichiometric. A learned potential (PET-OMat) chose its cut and starting positions, from which r²SCAN+rVV10 relaxed it. A reconstruction may have been missed, and no other thickness was tried.", "The values leave out spin–orbit coupling."], "values": {"surface_energy_J_per_m2": 0.91, "work_function_eV": 3.87, "tensile_surface_stress_averaged_over_directions_N_per_m": 0.0, "outer_atoms_move_out_from_slab_middle_A": {"La": -0.28, "Ag": -0.32, "Sb": -0.05}}, "structure": {"origin_choice": 2, "cell": {"a": 4.388, "c": 10.976}, "sites": [["La", "2c", 0.25, 0.25, 0.2612], ["Ag", "2a", 0.75, 0.25, 0], ["Sb", "2b", 0.75, 0.25, 0.5], ["Sb", "2c", 0.25, 0.25, 0.832]], "relaxed_in": "r²SCAN+rVV10", "starting_structure": "a calculated one from the Materials Project", "slab": {"atoms": 24, "thickness_A": 10.3, "surface_cell": {"a": 4.39, "b": 14.05, "gamma": 90.0}}}, "ground_state": {"method": "r²SCAN+rVV10", "program": "dft", "energy_above_hull_meV_per_atom": 0, "magnetic_order": "none"}, "notes_on_the_results": {"notes": ["The cut breaks 9.7 La–Ag (3.61 Å), 9.7 La–Sb (3.27 to 3.42 Å), 3.2 Ag–Ag (3.10 Å), 3.2 Ag–Sb (2.87 Å) and 3.2 Sb–Sb (3.10 Å) bonds per nm², for the two new faces together."]}, "run_times": {"this_property": ["The learned potential PET-OMat, first guess at the structure, which DFT may not use (8 atoms): 11 s on 4 vCPUs (AMD EPYC).", "The learned potential PET-OMat, screening and relaxations of candidate slabs, 4 runs (at most 112 atoms): from 18 s (1 face) to 1.7 min (12 faces) on 16 vCPUs, summing to 3.2 min.", "r²SCAN+rVV10 relaxation in a fixed cell, 4 runs (cell with vacuum): from 16 s (8 atoms, 81 k-points, 5 steps) to 58 s (24 atoms, 36 k-points, 6 steps) on 16 vCPUs (AMD EPYC), summing to 2.3 min.", "r²SCAN+rVV10 single point, 7 runs: from 13 s (8 atoms, 1,014 k-points) to 37 s (24 atoms, 52 k-points, cell with vacuum) on 16 vCPUs (AMD EPYC), summing to 2.9 min.", "r²SCAN+rVV10 single point (8 atoms, 169 k-points, cell with vacuum): 20 s on 4 vCPUs (AMD EPYC).", "r²SCAN+rVV10 single point with band energies (16 atoms, 91 k-points, bands at 26 k-points, cell with vacuum): 36 s on 16 vCPUs (AMD EPYC).", "Together these used 2.4 vCPU-hours.", "These runs were for 4 cuts of its faces together."]}}